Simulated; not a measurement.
{"formula": "KVTeO6", "space_group": "P-31c", "property": "electric field gradients and quadrupole couplings", "method": {"name": "r²SCAN", "program": "dft", "known_error": "In our tests on 74 crystals, 83 quadrupole couplings of various elements lay typically 10% from the measured ones, and within 25% four times in five, though small ones can be far off."}, "notes": ["The gradients are for atoms at rest. Vzz is the tensor's principal value of largest size. A coupling is the size of eQVzz/h, for the isotope's tabulated quadrupole moment Q (Stone, IAEA, INDC(NDS)-0833, 2021).", "Spin–orbit coupling is left out, which can move the gradients at and beside Te. In our tests it moved some heavy elements' by next to nothing, and Bi's in Bi₂Se₃ by over half.", "The remaining notes are on the crystal's structure and ground state.", "The gap in r²SCAN is typically 20 to 30% too narrow, by our tests."], "structure": {"cell": {"a": 5.109, "c": 11.887}, "sites": [["K", "2b", 0, 0, 0], ["V", "2c", "1/3", "2/3", 0.25], ["Te", "2d", "2/3", "1/3", 0.25], ["O", "12i", 0.007, 0.3954, 0.1597]], "relaxed_in": "r²SCAN", "starting_structure": "a calculated one from the Alexandria database"}, "values": {"sites": {"K": {"Vzz_1e21_V_per_m2": -1.7, "asymmetry": 0.0, "isotope": "39K", "quadrupole_coupling_size_MHz": 2.47, "highest_NQR_line_MHz": 1.24}, "V": {"Vzz_1e21_V_per_m2": 0.197, "asymmetry": 0.0, "Vzz_axis": "along c", "isotope": "51V", "quadrupole_coupling_size_MHz": 0.248, "highest_NQR_line_MHz": 0.053}, "Te": {"Vzz_1e21_V_per_m2": 0.87, "asymmetry": 0.0}, "O": {"Vzz_1e21_V_per_m2": 8.06, "asymmetry": 0.29, "isotope": "17O", "quadrupole_coupling_size_MHz": 4.99, "highest_NQR_line_MHz": 1.47}}}, "ground_state": {"method": "r²SCAN", "program": "dft", "energy_above_hull_meV_per_atom": 56, "magnetic_order": "none"}, "notes_on_the_results": {"notes": ["By Löwdin's projections, V's d orbitals hold 3.11 electrons, and dxy + dx²−y² − (dxz + dyz)/2 − dz² is +0.10, with z along the axis of Vzz. These counts move charge from anions to cations, so they compare only between sites with like neighbours, and to about 0.03 electron. A positive imbalance makes Vzz more positive, but uneven p orbitals, which aren't counted, often outweigh it.", "The remaining notes are on the crystal's structure and ground state.", "The crystal lies 56 meV per atom above another structure of this formula, one from our own calculations in space group Ima2."]}, "run_times": {"this_property": ["r²SCAN single point with electric field gradients (18 atoms, 256 k-points): 32 s on 4 vCPUs (Intel Xeon).", "r²SCAN single point (18 atoms, 256 k-points): 43 s on 4 vCPUs (Intel Xeon).", "Together these used 5.0 vCPU-minutes."]}}